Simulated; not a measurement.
{"formula": "CaAl2Si2O8", "space_group": "P-1", "property": "Bader charges", "method": {"name": "r²SCAN, with Bader's analysis of the density", "program": "our DFT code", "known_error": "In our tests on over 100 crystals, our DFT code's and VASP's mean charges of an element differed by 0.01 e in the median, and by about 0.3 e at most, in perchlorates, where our DFT code's match a calculation with all the electrons."}, "notes": ["A Bader charge is not an oxidation state: in a salt it's usually smaller, and in an alloy it also counts how the atoms share the space.", "Our own script averages the atoms' charges, and gives any maximum of the density on a bond between two like atoms of a non-metal or metalloid to those atoms.", "The remaining notes are on the crystal's structure and ground state.", "A crystal with this formula and space group has been made, but this one began from another, predicted structure, and needn't have the same arrangement of atoms.", "The gap in r²SCAN is typically 20 to 30% too narrow, by our tests."], "values": {"mean_charges_e": {"Ca": 1.67, "Al": 2.58, "Si": 3.34, "O": -1.69}, "mean_basin_volumes_Å3": {"Ca": 13.1, "Al": 3.5, "Si": 2.7, "O": 18.1}}, "structure": {"cell": {"a": 7.081, "b": 7.599, "c": 7.709, "alpha": 113.82, "beta": 108.28, "gamma": 99.07}, "sites": [["Ca", "2i", 0.1025, 0.253, 0.3264], ["Al", "2i", 0.2104, 0.846, 0.1696], ["Al", "2i", 0.313, 0.581, 0.8048], ["Si", "2i", 0.2346, 0.1789, 0.8017], ["Si", "2i", 0.371, 0.7998, 0.5603], ["O", "2i", 0.0234, 0.1032, 0.8297], ["O", "2i", 0.1594, 0.7087, 0.9085], ["O", "2i", 0.2055, 0.3121, 0.6802], ["O", "2i", 0.2576, 0.9624, 0.6595], ["O", "2i", 0.2759, 0.5975, 0.5733], ["O", "2i", 0.3099, 0.7372, 0.3204], ["O", "2i", 0.3756, 0.1048, 0.3003], ["O", "2i", 0.4274, 0.3123, 0.0242]], "relaxed_in": "r²SCAN", "starting_structure": "a calculated one from the Alexandria database"}, "ground_state": {"method": "r²SCAN", "program": "our DFT code", "energy_above_hull_meV_per_atom": 19, "magnetic_order": "none"}, "notes_on_the_results": {"notes": ["The remaining notes are on the crystal's structure and ground state.", "Another structure of this formula, one from the Materials Project in space group P-3c1, lies 19 meV per atom below the crystal."]}, "run_times": {"this_property": ["Our DFT code, r²SCAN single point with Bader charges (26 atoms, 150 k-points): 24 s on 16 vCPUs (AMD EPYC)."]}}